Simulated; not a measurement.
{"material": "ScGa₂ on AlGaSb₂(110)", "family": "metallic compounds on III–V and II–VI semiconductors", "design": {"semiconductor": "AlGaSb2", "face": "(110)", "contact": "ScGa2"}, "name": "ScGa₂ on AlGaSb₂(110)", "semiconductor": "AlGaSb2", "semiconductor_face": "(110)", "contact": "ScGa2", "contact_structure": "relaxed from COD 1523235", "contact_space_group": "Imma", "spin": "none, so any magnetic order is left out", "terminating_element": null, "segregated_element": null, "method": "Periodic cells of alternating semiconductor and contact, each with two interfaces and its own orientation of the contact, which takes the strain. The learned potential PET-MAD chose each cell's endings and arrangement. Our DFT code then relaxed all but the semiconductor's middle in r²SCAN (PAW, 480 eV). A barrier joins r²SCAN's Fermi level to the bulk's HSE06 band edges through the electrostatic potential in that middle, with spin–orbit coupling in the valence edge. It and the interface energy are means of the cell's two interfaces. The interface energy is against the bulk semiconductor and the strained contact, whose strain energy is the learned potential's, at the chemical potentials given, which are in the middle of any range that is left free, and against the pure element for any added atoms. That with no reservoir has each cell at the potentials that favour it least, of those that the two crystals allow with the difference between the two mixed elements held as given. A relaxation has settled once its forces are under 0.12 eV/Å and the next step promises under 0.03 eV, or once they are under 0.35 eV/Å and two steps have gained under 0.03 eV.", "check_against_measurements": {"summary": "This method failed its comparison with measurements on such contacts. Against 47 published barriers of cleanly laid contacts on III–V crystals, nearly all pure metals and two on an antimony-covered face, it was 0.30 eV off (root mean square), and 0.19 eV too low on average. The difference between two contacts on one crystal was 0.22 eV off, which is worse than the 0.17 eV of predicting none, though the difference between two semiconductors under one metal did beat that. These compounds, the ordered alloys and interface energies are unchecked. So these values are this method's, and aren't known to be a real contact's.", "properties": {}}, "notes": ["every interface is clean and at 0 K; the search lets the outer 3 to 4 Å of each crystal mix, which for a reactive metal can take up most or all of the contact, as that may be only 11 Å thick", "the search is short and can miss the lowest arrangement, and the barriers have no image lowering or band bending", "the k-mesh is shifted to leave out the zone's centre, so states at a band's very edge aren't sampled; a negative barrier means that the Fermi level lies in the band, and its size is rough", "VASP supplied the band edges' small steps from the k-mesh to the true extrema, and the spin–orbit shift", "the two mixed elements' chemical potentials differ as the energies of formation of AlSb and GaSb do, or as nearly as the contact allows", "AlGaSb₂ is an ordered crystal, which stands for the alloy with equal parts", "a parent compound's calculated gap is 0.2 to 0.4 eV too narrow, so this crystal's is probably narrower than the real alloy's"], "electron_barrier_eV": 0.33, "hole_barrier_eV": 0.52, "hse06_band_gap_eV": 0.85, "interface_energy_J_per_m2": 0.57, "interface_energy_with_no_reservoir_J_per_m2": 0.65, "values_are": "means over the cells", "cells_without_a_result": 0, "barrier_standard_error_eV": 0.08, "barrier_standard_error_is": "from the 0.14 eV by which such a contact's cells usually scatter", "chemical_potentials_against_the_elements_eV": {"Al": -0.3, "Ga": -0.23, "Sb": -0.23, "Sc": -1.45}, "cells": [{"contact_face": "(001)", "contact_strains_percent": [6.6, -6.7], "area_angstrom2": 53.6, "formula": "Al11Ga43Sb24Sc16", "electron_barrier_eV": 0.31, "hole_barrier_eV": 0.54, "interface_energy_J_per_m2": 0.52, "k_mesh": [4, 4, 1], "largest_force_eV_per_angstrom": 0.063, "relaxation_settled": true, "thickest_mixed_layer_angstrom": 0.0, "contact_atoms": 47, "contact_atoms_over_3.6_angstrom_from_the_semiconductors": 33, "structure_from_the_learned_potential": {"lattice_angstrom": [[4.358, 6.152, 0.0], [-4.358, 6.152, 0.0], [-0.033, 3.071, 40.88]], "species": ["Ga", "Ga", "Ga", "Ga", "Sc", "Sc", "Sc", "Sc", "Ga", "Ga", "Ga", "Ga", "Ga", "Sb", "Sb", "Sb", "Sb", "Al", "Al", "Ga", "Ga", "Sb", "Sb", "Sb", "Al", "Sb", "Al", "Ga", "Sb", "Ga", "Sb", "Sb", "Al", "Sb", "Al", "Ga", "Sb", "Ga", "Sb", "Sb", "Al", "Sb", "Al", "Ga", "Sb", "Ga", "Sb", "Sb", "Sb", "Al", "Al", "Ga", "Ga", "Sb", "Sb", "Sb", "Sb", "Al", "Ga", "Ga", "Ga", "Ga", "Sc", "Sc", "Sc", "Sc", "Ga", "Ga", "Ga", "Ga", "Ga", "Ga", "Ga", "Ga", "Sc", "Sc", "Sc", "Sc", "Ga", "Ga", "Ga", "Ga", "Ga", "Ga", "Ga", "Ga", "Sc", "Sc", "Sc", "Sc", "Ga", "Ga", "Ga", "Ga"], "cartesian_positions_angstrom": [[-2.181, 9.053, -15.986], [2.181, 6.575, -15.9], [2.174, 9.166, -15.871], [-2.183, 6.452, -15.715], [-0.069, 10.908, -15.081], [0.073, 4.76, -15.064], [0.047, 7.838, -14.137], [-0.088, 1.7, -14.119], [2.166, 3.426, -13.572], [-2.171, 3.882, -13.492], [2.22, 5.852, -13.421], [0.397, 11.614, -12.426], [-0.384, 5.502, -12.419], [2.062, 7.938, -11.896], [-2.213, 7.585, -11.887], [-0.004, 10.775, -9.875], [0.013, 4.633, -9.875], [-2.179, 9.226, -9.776], [-2.168, 3.13, -9.616], [0.013, 12.298, -7.656], [-0.01, 6.149, -7.655], [-2.178, 7.688, -7.616], [2.183, 7.643, -7.567], [0.0, 10.772, -5.448], [2.179, 3.076, -5.448], [0.0, 4.62, -5.448], [-2.179, 3.076, -5.448], [4.358, 6.152, -3.269], [-2.179, 7.684, -3.269], [0.0, 6.152, -3.269], [2.179, 7.684, -3.269], [0.0, 10.772, -1.09], [2.179, 3.076, -1.09], [0.0, 4.62, -1.09], [-2.179, 3.076, -1.09], [4.358, 6.152, 1.09], [-2.179, 7.684, 1.09], [0.0, 6.152, 1.09], [2.179, 7.684, 1.09], [0.0, 10.772, 3.269], [2.179, 3.076, 3.269], [0.0, 4.62, 3.269], [-2.179, 3.076, 3.269], [4.358, 6.152, 5.448], [-2.179, 7.684, 5.448], [0.0, 6.152, 5.448], [2.179, 7.684, 5.448], [-0.003, 10.71, 7.555], [-0.004, 4.595, 7.602], [-2.194, 9.207, 7.651], [2.184, 9.206, 7.656], [0.005, 0.047, 9.588], [0.005, 6.117, 9.763], [-2.161, 7.684, 9.864], [2.165, 7.684, 9.882], [-0.076, 4.49, 11.882], [-0.198, 11.001, 11.885], [-2.58, 8.62, 12.376], [2.542, 8.497, 12.439], [-0.012, 8.921, 13.431], [0.028, 0.805, 13.483], [-0.048, 6.488, 13.579], [-2.306, 4.756, 14.1], [2.206, 4.782, 14.175], [-2.123, 7.821, 15.09], [2.073, 7.824, 15.088], [-0.027, 3.36, 15.694], [-0.031, 12.244, 15.87], [-0.023, 9.65, 15.916], [-0.033, 5.962, 15.994], [-2.154, 3.485, 17.236], [2.102, 3.481, 17.242], [2.173, 6.08, 17.289], [-2.231, 6.083, 17.29], [-0.028, 1.701, 18.197], [-0.027, 7.85, 18.178], [-0.03, 4.77, 18.815], [-0.024, 10.92, 18.802], [2.151, 6.539, 19.787], [-2.205, 6.538, 19.793], [-2.2, 9.172, 19.778], [2.145, 9.171, 19.773], [-0.026, 6.538, 21.097], [-0.03, 0.381, 21.092], [-0.033, 3.016, 21.107], [-0.021, 9.17, 21.116], [2.149, 4.771, 22.075], [-2.206, 4.771, 22.085], [2.152, 7.852, 22.706], [-2.211, 7.853, 22.681], [0.014, 3.489, 23.642], [-0.075, 9.637, 23.649], [-0.012, 12.236, 23.594], [-0.056, 6.089, 23.603]]}, "structure_relaxed_in_r2scan": {"lattice_angstrom": [[4.358, 6.152, 0.0], [-4.358, 6.152, 0.0], [-0.026, 3.093, 40.862]], "species": ["Ga", "Ga", "Ga", "Ga", "Sc", "Sc", "Sc", "Sc", "Ga", "Ga", "Ga", "Ga", "Ga", "Sb", "Sb", "Sb", "Sb", "Al", "Al", "Ga", "Ga", "Sb", "Sb", "Sb", "Al", "Sb", "Al", "Ga", "Sb", "Ga", "Sb", "Sb", "Al", "Sb", "Al", "Ga", "Sb", "Ga", "Sb", "Sb", "Al", "Sb", "Al", "Ga", "Sb", "Ga", "Sb", "Sb", "Sb", "Al", "Al", "Ga", "Ga", "Sb", "Sb", "Sb", "Sb", "Al", "Ga", "Ga", "Ga", "Ga", "Sc", "Sc", "Sc", "Sc", "Ga", "Ga", "Ga", "Ga", "Ga", "Ga", "Ga", "Ga", "Sc", "Sc", "Sc", "Sc", "Ga", "Ga", "Ga", "Ga", "Ga", "Ga", "Ga", "Ga", "Sc", "Sc", "Sc", "Sc", "Ga", "Ga", "Ga", "Ga"], "cartesian_positions_angstrom": [[-2.184, 9.016, -15.975], [2.177, 6.55, -15.884], [2.172, 9.17, -15.832], [-2.185, 6.407, -15.72], [-0.082, 10.881, -15.05], [0.079, 4.725, -15.048], [0.084, 7.849, -14.101], [-0.104, 1.696, -14.095], [2.165, 3.38, -13.574], [-2.182, 3.871, -13.435], [2.194, 5.812, -13.381], [0.43, 11.668, -12.415], [-0.429, 5.524, -12.419], [2.146, 7.908, -11.862], [-2.184, 7.592, -11.858], [0.003, 10.788, -9.881], [-0.001, 4.641, -9.887], [-2.18, 9.239, -9.767], [-2.174, 3.126, -9.607], [0.011, 12.291, -7.661], [-0.012, 6.139, -7.661], [-2.18, 7.688, -7.607], [2.18, 7.638, -7.552], [0.0, 10.772, -5.448], [2.179, 3.076, -5.448], [0.0, 4.62, -5.448], [-2.179, 3.076, -5.448], [4.358, 6.152, -3.269], [-2.179, 7.684, -3.269], [0.0, 6.152, -3.269], [2.179, 7.684, -3.269], [0.0, 10.772, -1.09], [2.179, 3.076, -1.09], [0.0, 4.62, -1.09], [-2.179, 3.076, -1.09], [4.358, 6.152, 1.09], [-2.179, 7.684, 1.09], [0.0, 6.152, 1.09], [2.179, 7.684, 1.09], [0.0, 10.772, 3.269], [2.179, 3.076, 3.269], [0.0, 4.62, 3.269], [-2.179, 3.076, 3.269], [4.358, 6.152, 5.448], [-2.179, 7.684, 5.448], [0.0, 6.152, 5.448], [2.179, 7.684, 5.448], [-0.004, 10.72, 7.548], [0.001, 4.608, 7.597], [-2.19, 9.204, 7.658], [2.186, 9.208, 7.667], [-0.003, 0.058, 9.584], [0.01, 6.131, 9.759], [-2.166, 7.682, 9.872], [2.171, 7.701, 9.899], [-0.027, 4.503, 11.866], [-0.155, 10.994, 11.858], [-2.585, 8.616, 12.377], [2.584, 8.566, 12.433], [-0.022, 8.9, 13.397], [0.009, 0.818, 13.439], [-0.054, 6.46, 13.577], [-2.342, 4.776, 14.071], [2.232, 4.791, 14.149], [-2.111, 7.806, 15.069], [2.072, 7.815, 15.065], [-0.022, 3.336, 15.709], [-0.024, 12.26, 15.842], [-0.014, 9.637, 15.904], [-0.031, 5.946, 15.983], [-2.156, 3.45, 17.216], [2.109, 3.447, 17.224], [2.17, 6.08, 17.252], [-2.231, 6.079, 17.257], [-0.025, 1.683, 18.243], [-0.023, 7.838, 18.201], [-0.03, 4.757, 18.797], [-0.026, 10.917, 18.797], [2.154, 6.501, 19.776], [-2.208, 6.503, 19.774], [-2.197, 9.188, 19.772], [2.141, 9.184, 19.769], [-0.029, 6.506, 21.1], [-0.029, 0.353, 21.105], [-0.041, 3.036, 21.107], [-0.018, 9.186, 21.109], [2.151, 4.76, 22.082], [-2.212, 4.767, 22.081], [2.148, 7.843, 22.68], [-2.211, 7.838, 22.631], [0.009, 3.453, 23.65], [-0.073, 9.604, 23.659], [-0.01, 12.237, 23.623], [-0.054, 6.085, 23.621]]}}, {"contact_face": "(101)", "contact_strains_percent": [-1.7, -6.7], "area_angstrom2": 53.6, "formula": "Al10Ga43Sb24Sc16", "electron_barrier_eV": 0.31, "hole_barrier_eV": 0.54, "interface_energy_J_per_m2": 0.53, "rough_electron_barriers_at_the_semiconductors_upper_and_lower_faces_from_the_field_in_its_middle_eV": [0.22, 0.4], "k_mesh": [4, 4, 1], "largest_force_eV_per_angstrom": 0.099, "relaxation_settled": true, "thickest_mixed_layer_angstrom": 0.0, "contact_atoms": 46, "contact_atoms_over_3.6_angstrom_from_the_semiconductors": 30, "structure_from_the_learned_potential": {"lattice_angstrom": [[0.0, 6.152, 0.0], [-8.716, 0.0, 0.0], [-3.972, 0.162, 40.488]], "species": ["Ga", "Ga", "Ga", "Ga", "Sc", "Sc", "Sc", "Sc", "Ga", "Ga", "Sb", "Ga", "Ga", "Sb", "Al", "Sb", "Sb", "Al", "Sb", "Ga", "Ga", "Sb", "Sb", "Al", "Sb", "Al", "Ga", "Sb", "Ga", "Sb", "Sb", "Al", "Sb", "Al", "Ga", "Sb", "Ga", "Sb", "Sb", "Al", "Sb", "Al", "Ga", "Sb", "Ga", "Sb", "Sb", "Sb", "Al", "Al", "Ga", "Ga", "Sb", "Sb", "Sb", "Sb", "Ga", "Ga", "Ga", "Ga", "Ga", "Sc", "Sc", "Sc", "Sc", "Ga", "Ga", "Ga", "Ga", "Ga", "Ga", "Ga", "Ga", "Sc", "Sc", "Sc", "Sc", "Ga", "Ga", "Ga", "Ga", "Ga", "Ga", "Ga", "Ga", "Sc", "Sc", "Sc", "Sc", "Ga", "Ga", "Ga", "Ga"], "cartesian_positions_angstrom": [[-6.62, 2.713, -15.781], [-6.612, 0.193, -15.757], [-2.243, 3.223, -15.69], [-2.241, 5.919, -15.528], [-4.74, 4.536, -14.676], [-8.312, 4.508, -14.517], [-0.256, 1.488, -14.406], [-4.08, 1.51, -14.218], [-2.163, 3.941, -13.263], [-6.524, 0.044, -13.137], [-6.524, 2.751, -12.681], [-3.976, 5.575, -12.165], [-0.361, 5.662, -12.133], [-2.169, 1.496, -11.888], [-6.537, 3.13, -9.957], [-4.335, 4.601, -9.734], [-0.016, 4.611, -9.732], [-2.174, 3.044, -9.694], [-6.538, 1.59, -7.722], [-4.381, 0.035, -7.598], [-8.69, 0.031, -7.594], [-2.174, 1.502, -7.567], [-4.358, 4.62, -5.448], [-6.537, 3.076, -5.448], [0.0, 4.62, -5.448], [-2.179, 3.076, -5.448], [-4.358, 0.0, -3.269], [-6.537, 1.532, -3.269], [0.0, 0.0, -3.269], [-2.179, 1.532, -3.269], [-4.358, 4.62, -1.09], [-6.537, 3.076, -1.09], [0.0, 4.62, -1.09], [-2.179, 3.076, -1.09], [-4.358, 0.0, 1.09], [-6.537, 1.532, 1.09], [0.0, 0.0, 1.09], [-2.179, 1.532, 1.09], [-4.358, 4.62, 3.269], [-6.537, 3.076, 3.269], [0.0, 4.62, 3.269], [-2.179, 3.076, 3.269], [-4.358, 0.0, 5.448], [-6.537, 1.532, 5.448], [0.0, 0.0, 5.448], [-2.179, 1.532, 5.448], [-4.358, 4.575, 7.575], [0.0, 4.579, 7.586], [-6.528, 3.054, 7.647], [-2.188, 3.052, 7.656], [-0.022, 0.069, 9.648], [-4.356, 6.083, 9.721], [-6.504, 1.525, 9.857], [-2.22, 1.525, 9.88], [-8.334, 4.699, 11.798], [-4.264, 4.549, 11.922], [-6.096, 2.497, 12.349], [-2.667, 2.325, 12.414], [-0.161, 2.765, 13.433], [-4.42, 0.646, 13.44], [-0.138, 0.33, 13.574], [-6.462, 4.69, 14.222], [-2.279, 4.677, 14.209], [-6.644, 1.622, 14.906], [-2.135, 1.596, 15.055], [-4.384, 3.286, 15.736], [-4.375, 6.036, 15.876], [0.019, 3.406, 15.922], [-8.659, 5.941, 15.983], [-6.482, 3.087, 17.234], [-2.176, 6.007, 17.222], [-2.206, 3.388, 17.198], [-6.486, 0.208, 17.274], [-0.159, 1.624, 18.256], [-4.473, 4.702, 18.502], [-4.087, 1.625, 18.466], [-8.467, 4.698, 18.67], [-2.057, 6.061, 19.746], [-6.414, 2.943, 19.751], [-6.408, 0.311, 19.774], [-2.052, 3.333, 19.742], [-8.576, 2.947, 20.99], [-4.216, 6.037, 21.014], [-4.225, 3.343, 20.99], [-8.584, 0.306, 20.995], [-2.19, 1.617, 22.072], [-6.559, 4.71, 22.113], [-6.099, 1.636, 22.399], [-1.706, 4.706, 22.419], [-4.111, 6.052, 23.538], [-8.4, 2.946, 23.533], [-8.364, 0.288, 23.547], [-4.067, 3.348, 23.498]]}, "structure_relaxed_in_r2scan": {"lattice_angstrom": [[0.0, 6.152, 0.0], [-8.716, 0.0, 0.0], [-4.221, 0.184, 40.595]], "species": ["Ga", "Ga", "Ga", "Ga", "Sc", "Sc", "Sc", "Sc", "Ga", "Ga", "Sb", "Ga", "Ga", "Sb", "Al", "Sb", "Sb", "Al", "Sb", "Ga", "Ga", "Sb", "Sb", "Al", "Sb", "Al", "Ga", "Sb", "Ga", "Sb", "Sb", "Al", "Sb", "Al", "Ga", "Sb", "Ga", "Sb", "Sb", "Al", "Sb", "Al", "Ga", "Sb", "Ga", "Sb", "Sb", "Sb", "Al", "Al", "Ga", "Ga", "Sb", "Sb", "Sb", "Sb", "Ga", "Ga", "Ga", "Ga", "Ga", "Sc", "Sc", "Sc", "Sc", "Ga", "Ga", "Ga", "Ga", "Ga", "Ga", "Ga", "Ga", "Sc", "Sc", "Sc", "Sc", "Ga", "Ga", "Ga", "Ga", "Ga", "Ga", "Ga", "Ga", "Sc", "Sc", "Sc", "Sc", "Ga", "Ga", "Ga", "Ga"], "cartesian_positions_angstrom": [[-6.547, 2.768, -15.793], [-6.546, 0.16, -15.734], [-2.191, 3.113, -15.639], [-2.19, 5.977, -15.522], [-4.68, 4.49, -14.584], [-8.423, 4.495, -14.612], [-0.175, 1.479, -14.313], [-4.221, 1.468, -14.349], [-2.179, 3.879, -13.228], [-6.543, -0.05, -13.066], [-6.546, 2.755, -12.696], [-3.96, 5.594, -12.141], [-0.392, 5.593, -12.146], [-2.187, 1.479, -11.884], [-6.543, 3.099, -9.976], [-4.352, 4.595, -9.721], [-0.021, 4.592, -9.724], [-2.188, 3.031, -9.687], [-6.541, 1.579, -7.717], [-4.389, 0.024, -7.603], [-8.693, 0.024, -7.605], [-2.182, 1.486, -7.558], [-4.358, 4.62, -5.448], [-6.537, 3.076, -5.448], [0.0, 4.62, -5.448], [-2.179, 3.076, -5.448], [-4.358, 0.0, -3.269], [-6.537, 1.532, -3.269], [0.0, 0.0, -3.269], [-2.179, 1.532, -3.269], [-4.358, 4.62, -1.09], [-6.537, 3.076, -1.09], [0.0, 4.62, -1.09], [-2.179, 3.076, -1.09], [-4.358, 0.0, 1.09], [-6.537, 1.532, 1.09], [0.0, 0.0, 1.09], [-2.179, 1.532, 1.09], [-4.358, 4.62, 3.269], [-6.537, 3.076, 3.269], [0.0, 4.62, 3.269], [-2.179, 3.076, 3.269], [-4.358, 0.0, 5.448], [-6.537, 1.532, 5.448], [0.0, 0.0, 5.448], [-2.179, 1.532, 5.448], [-4.351, 4.588, 7.574], [0.01, 4.591, 7.587], [-6.516, 3.06, 7.655], [-2.18, 3.063, 7.656], [-0.004, 0.102, 9.632], [-4.348, 6.084, 9.73], [-6.484, 1.535, 9.869], [-2.214, 1.527, 9.868], [-8.344, 4.705, 11.765], [-4.261, 4.549, 11.921], [-6.062, 2.443, 12.383], [-2.593, 2.345, 12.398], [-0.049, 2.764, 13.414], [-4.335, 0.648, 13.415], [-0.011, 0.342, 13.546], [-6.425, 4.738, 14.202], [-2.169, 4.714, 14.184], [-6.542, 1.631, 14.978], [-2.098, 1.61, 15.011], [-4.311, 3.289, 15.696], [-4.304, 6.052, 15.835], [0.051, 3.379, 15.914], [-8.639, 5.998, 15.969], [-6.418, 3.324, 17.214], [-2.148, 6.062, 17.231], [-2.175, 3.369, 17.206], [-6.43, -0.021, 17.258], [0.057, 1.633, 18.375], [-4.286, 4.707, 18.628], [-4.25, 1.639, 18.377], [-8.619, 4.704, 18.584], [-2.068, 6.3, 19.774], [-6.437, 3.027, 19.775], [-6.437, 0.238, 19.791], [-2.069, 3.109, 19.769], [-8.598, 3.214, 21.057], [-4.255, 6.309, 21.068], [-4.256, 3.114, 21.058], [-8.598, 0.049, 21.07], [-2.016, 1.625, 22.246], [-6.366, 4.718, 22.259], [-6.446, 1.635, 22.411], [-2.103, 4.702, 22.323], [-4.271, 6.296, 23.649], [-8.568, 3.194, 23.603], [-8.539, 0.057, 23.644], [-4.248, 3.096, 23.609]]}}, {"contact_face": "(001)", "contact_strains_percent": [6.5, -6.6], "area_angstrom2": 80.4, "formula": "Al18Ga61Sb40Sc18", "electron_barrier_eV": 0.36, "hole_barrier_eV": 0.49, "interface_energy_J_per_m2": 0.66, "k_mesh": [4, 4, 1], "largest_force_eV_per_angstrom": 0.093, "relaxation_settled": true, "thickest_mixed_layer_angstrom": 0.0, "contact_atoms": 60, "contact_atoms_over_3.6_angstrom_from_the_semiconductors": 38, "structure_from_the_learned_potential": {"lattice_angstrom": [[4.358, 6.152, 0.0], [-8.716, 6.152, 0.0], [0.43, -2.082, 41.437]], "species": ["Ga", "Ga", "Ga", "Ga", "Ga", "Ga", "Sc", "Sc", "Sc", "Sc", "Sc", "Sc", "Ga", "Ga", "Ga", "Ga", "Ga", "Ga", "Sb", "Ga", "Ga", "Sb", "Sb", "Sb", "Al", "Al", "Sb", "Sb", "Al", "Ga", "Sb", "Sb", "Ga", "Ga", "Sb", "Sb", "Al", "Sb", "Al", "Sb", "Al", "Ga", "Sb", "Ga", "Sb", "Ga", "Sb", "Sb", "Al", "Sb", "Al", "Sb", "Al", "Ga", "Sb", "Ga", "Sb", "Ga", "Sb", "Sb", "Al", "Sb", "Al", "Sb", "Al", "Ga", "Sb", "Ga", "Sb", "Ga", "Sb", "Sb", "Sb", "Al", "Al", "Sb", "Al", "Ga", "Ga", "Sb", "Sb", "Ga", "Sb", "Sb", "Al", "Sb", "Al", "Al", "Sb", "Ga", "Sb", "Sb", "Sb", "Ga", "Ga", "Sb", "Ga", "Ga", "Ga", "Ga", "Ga", "Ga", "Ga", "Ga", "Ga", "Ga", "Ga", "Sc", "Sc", "Sc", "Sc", "Sc", "Sc", "Ga", "Ga", "Ga", "Ga", "Ga", "Ga", "Ga", "Ga", "Ga", "Ga", "Ga", "Ga", "Sc", "Sc", "Sc", "Sc", "Sc", "Sc", "Ga", "Ga", "Ga", "Ga", "Ga", "Ga"], "cartesian_positions_angstrom": [[3.791, 5.386, -16.013], [0.43, 4.213, -16.022], [-1.061, 8.36, -15.994], [-2.042, 3.27, -15.975], [-3.535, 7.452, -15.915], [-6.763, 6.268, -15.795], [-4.386, 4.791, -15.112], [-5.947, 8.934, -15.066], [1.394, 6.855, -14.946], [-1.5, 5.953, -14.424], [-0.084, 1.624, -14.31], [-2.975, 9.869, -14.252], [3.28, 5.072, -13.574], [-0.386, 8.668, -13.562], [0.773, 4.248, -13.515], [-4.343, 7.171, -13.472], [-2.398, 3.577, -13.411], [-5.342, 5.011, -12.493], [-6.684, 8.001, -12.2], [-3.471, 11.693, -12.078], [0.185, 6.199, -12.013], [-1.852, 1.45, -11.883], [-2.234, 7.68, -11.893], [-4.402, 4.598, -9.948], [2.2, 3.155, -9.836], [-2.163, 3.17, -9.814], [0.032, 4.693, -9.787], [-4.293, 10.77, -9.735], [-2.16, 9.18, -9.63], [-4.4, 6.111, -7.683], [-6.527, 7.719, -7.676], [-2.167, 1.584, -7.647], [0.008, 0.044, -7.596], [0.04, 6.172, -7.585], [-2.188, 7.594, -7.547], [-4.358, 4.62, -5.448], [-2.179, 9.228, -5.448], [-4.358, 10.772, -5.448], [2.179, 3.076, -5.448], [0.0, 4.62, -5.448], [-2.179, 3.076, -5.448], [-4.358, 6.152, -3.269], [-2.179, 7.684, -3.269], [4.358, 6.152, -3.269], [-6.537, 7.684, -3.269], [0.0, 6.152, -3.269], [2.179, 7.684, -3.269], [-4.358, 4.62, -1.09], [-2.179, 9.228, -1.09], [-4.358, 10.772, -1.09], [2.179, 3.076, -1.09], [0.0, 4.62, -1.09], [-2.179, 3.076, -1.09], [-4.358, 6.152, 1.09], [-2.179, 7.684, 1.09], [4.358, 6.152, 1.09], [-6.537, 7.684, 1.09], [0.0, 6.152, 1.09], [2.179, 7.684, 1.09], [-4.358, 4.62, 3.269], [-2.179, 9.228, 3.269], [-4.358, 10.772, 3.269], [2.179, 3.076, 3.269], [0.0, 4.62, 3.269], [-2.179, 3.076, 3.269], [-4.358, 6.152, 5.448], [-2.179, 7.684, 5.448], [4.358, 6.152, 5.448], [-6.537, 7.684, 5.448], [0.0, 6.152, 5.448], [2.179, 7.684, 5.448], [-4.36, 4.592, 7.604], [-0.008, 4.619, 7.624], [-6.544, 9.234, 7.615], [-2.173, 3.063, 7.626], [-4.358, 10.767, 7.645], [-2.191, 9.214, 7.641], [-4.373, 6.145, 9.75], [-0.014, 6.163, 9.795], [-6.537, 7.684, 9.782], [2.184, 7.671, 9.803], [-4.351, 12.284, 9.847], [-2.202, 7.691, 9.848], [-4.374, 4.563, 11.891], [-6.53, 9.244, 11.933], [0.005, 4.598, 11.946], [-2.174, 3.063, 11.965], [-2.208, 9.217, 12.054], [-4.362, 10.788, 12.086], [-4.41, 6.172, 13.976], [-6.577, 7.69, 14.096], [2.107, 7.731, 14.166], [-2.138, 7.536, 14.187], [0.062, 5.99, 14.21], [4.276, 6.182, 14.282], [-4.598, 4.544, 16.132], [0.162, 4.501, 16.221], [-6.355, 9.147, 16.256], [-1.916, 3.124, 16.381], [-4.912, 11.415, 16.524], [-1.855, 8.239, 16.71], [-4.27, 9.064, 17.621], [-2.455, 10.809, 17.596], [-0.375, 6.353, 17.838], [2.616, 7.253, 17.865], [0.731, 1.989, 17.828], [-2.843, 5.497, 17.875], [1.821, 4.666, 18.671], [-5.455, 6.811, 18.639], [0.367, 8.949, 18.684], [-1.094, 3.735, 19.285], [-4.077, 11.998, 19.4], [-2.506, 7.81, 19.41], [-4.899, 9.307, 20.183], [2.313, 7.269, 20.375], [-3.536, 5.196, 20.286], [-6.034, 4.325, 20.144], [1.298, 2.288, 20.298], [-0.164, 6.374, 20.356], [-6.696, 6.35, 21.611], [0.531, 4.304, 21.641], [-0.875, 8.491, 21.614], [3.018, 5.157, 21.607], [-2.746, 3.195, 21.637], [-4.244, 7.268, 21.602], [-3.288, 9.892, 22.55], [-0.364, 1.666, 22.627], [-1.845, 5.83, 22.588], [1.062, 6.847, 23.153], [-4.732, 4.774, 23.182], [-6.19, 8.847, 23.151], [0.156, 4.217, 24.153], [-1.356, 8.342, 24.126], [-7.14, 6.16, 24.146], [3.44, 5.322, 24.109], [-2.307, 3.322, 24.144], [-3.795, 7.396, 24.121]]}, "structure_relaxed_in_r2scan": {"lattice_angstrom": [[4.358, 6.152, 0.0], [-8.716, 6.152, 0.0], [0.436, -2.083, 41.432]], "species": ["Ga", "Ga", "Ga", "Ga", "Ga", "Ga", "Sc", "Sc", "Sc", "Sc", "Sc", "Sc", "Ga", "Ga", "Ga", "Ga", "Ga", "Ga", "Sb", "Ga", "Ga", "Sb", "Sb", "Sb", "Al", "Al", "Sb", "Sb", "Al", "Ga", "Sb", "Sb", "Ga", "Ga", "Sb", "Sb", "Al", "Sb", "Al", "Sb", "Al", "Ga", "Sb", "Ga", "Sb", "Ga", "Sb", "Sb", "Al", "Sb", "Al", "Sb", "Al", "Ga", "Sb", "Ga", "Sb", "Ga", "Sb", "Sb", "Al", "Sb", "Al", "Sb", "Al", "Ga", "Sb", "Ga", "Sb", "Ga", "Sb", "Sb", "Sb", "Al", "Al", "Sb", "Al", "Ga", "Ga", "Sb", "Sb", "Ga", "Sb", "Sb", "Al", "Sb", "Al", "Al", "Sb", "Ga", "Sb", "Sb", "Sb", "Ga", "Ga", "Sb", "Ga", "Ga", "Ga", "Ga", "Ga", "Ga", "Ga", "Ga", "Ga", "Ga", "Ga", "Sc", "Sc", "Sc", "Sc", "Sc", "Sc", "Ga", "Ga", "Ga", "Ga", "Ga", "Ga", "Ga", "Ga", "Ga", "Ga", "Ga", "Ga", "Sc", "Sc", "Sc", "Sc", "Sc", "Sc", "Ga", "Ga", "Ga", "Ga", "Ga", "Ga"], "cartesian_positions_angstrom": [[3.778, 5.367, -16.002], [0.471, 4.201, -16.024], [-1.021, 8.357, -15.969], [-2.077, 3.264, -15.959], [-3.58, 7.445, -15.88], [-6.713, 6.249, -15.751], [-4.376, 4.763, -15.09], [-5.949, 8.938, -15.024], [1.389, 6.841, -14.875], [-1.522, 5.953, -14.471], [-0.066, 1.594, -14.351], [-2.964, 9.86, -14.234], [3.299, 5.07, -13.57], [-0.386, 8.671, -13.508], [0.704, 4.243, -13.517], [-4.323, 7.135, -13.421], [-2.318, 3.562, -13.389], [-5.354, 5.0, -12.461], [-6.692, 8.017, -12.206], [-3.468, 11.705, -12.079], [0.163, 6.207, -12.021], [-1.863, 1.408, -11.866], [-2.23, 7.648, -11.838], [-4.403, 4.609, -9.926], [2.196, 3.154, -9.838], [-2.17, 3.159, -9.836], [0.026, 4.693, -9.802], [-4.295, 10.784, -9.737], [-2.162, 9.194, -9.617], [-4.407, 6.116, -7.677], [-6.535, 7.717, -7.67], [-2.173, 1.586, -7.65], [-0.002, 0.046, -7.596], [0.035, 6.166, -7.598], [-2.194, 7.591, -7.542], [-4.358, 4.62, -5.448], [-2.179, 9.228, -5.448], [-4.358, 10.772, -5.448], [2.179, 3.076, -5.448], [0.0, 4.62, -5.448], [-2.179, 3.076, -5.448], [-4.358, 6.152, -3.269], [-2.179, 7.684, -3.269], [4.358, 6.152, -3.269], [-6.537, 7.684, -3.269], [0.0, 6.152, -3.269], [2.179, 7.684, -3.269], [-4.358, 4.62, -1.09], [-2.179, 9.228, -1.09], [-4.358, 10.772, -1.09], [2.179, 3.076, -1.09], [0.0, 4.62, -1.09], [-2.179, 3.076, -1.09], [-4.358, 6.152, 1.09], [-2.179, 7.684, 1.09], [4.358, 6.152, 1.09], [-6.537, 7.684, 1.09], [0.0, 6.152, 1.09], [2.179, 7.684, 1.09], [-4.358, 4.62, 3.269], [-2.179, 9.228, 3.269], [-4.358, 10.772, 3.269], [2.179, 3.076, 3.269], [0.0, 4.62, 3.269], [-2.179, 3.076, 3.269], [-4.358, 6.152, 5.448], [-2.179, 7.684, 5.448], [4.358, 6.152, 5.448], [-6.537, 7.684, 5.448], [0.0, 6.152, 5.448], [2.179, 7.684, 5.448], [-4.359, 4.606, 7.605], [-0.008, 4.635, 7.627], [-6.546, 9.239, 7.617], [-2.172, 3.067, 7.631], [-4.36, 10.78, 7.642], [-2.191, 9.22, 7.644], [-4.372, 6.155, 9.751], [-0.012, 6.164, 9.809], [-6.54, 7.683, 9.78], [2.184, 7.672, 9.81], [-4.353, 12.285, 9.849], [-2.198, 7.693, 9.849], [-4.377, 4.59, 11.89], [-6.537, 9.254, 11.928], [0.007, 4.623, 11.963], [-2.176, 3.086, 11.968], [-2.206, 9.226, 12.062], [-4.368, 10.804, 12.08], [-4.409, 6.207, 13.966], [-6.585, 7.693, 14.086], [2.103, 7.751, 14.171], [-2.13, 7.542, 14.191], [0.063, 5.974, 14.267], [4.272, 6.18, 14.296], [-4.61, 4.538, 16.08], [0.154, 4.459, 16.262], [-6.355, 9.163, 16.235], [-1.941, 3.11, 16.393], [-4.989, 11.397, 16.502], [-1.828, 8.271, 16.702], [-4.283, 9.12, 17.62], [-2.45, 10.827, 17.536], [-0.295, 6.386, 17.808], [2.577, 7.223, 17.852], [0.745, 1.975, 17.812], [-2.842, 5.52, 17.809], [1.834, 4.643, 18.758], [-5.452, 6.819, 18.659], [0.355, 8.978, 18.712], [-1.095, 3.73, 19.209], [-4.07, 11.978, 19.38], [-2.5, 7.822, 19.38], [-4.868, 9.306, 20.197], [2.36, 7.278, 20.362], [-3.496, 5.211, 20.252], [-6.055, 4.318, 20.148], [1.277, 2.256, 20.292], [-0.209, 6.375, 20.331], [-6.72, 6.339, 21.623], [0.489, 4.299, 21.612], [-0.895, 8.472, 21.612], [3.054, 5.17, 21.613], [-2.705, 3.203, 21.616], [-4.205, 7.261, 21.596], [-3.281, 9.885, 22.601], [-0.358, 1.659, 22.684], [-1.836, 5.816, 22.634], [1.063, 6.852, 23.095], [-4.72, 4.749, 23.12], [-6.184, 8.848, 23.094], [0.2, 4.221, 24.153], [-1.33, 8.33, 24.139], [-7.108, 6.133, 24.173], [3.406, 5.304, 24.139], [-2.34, 3.321, 24.154], [-3.811, 7.378, 24.134]]}}], "notes_on_the_results": {"notes": ["the search could add or remove atoms at the chemical potentials given, as if from a reservoir, and the interface energy includes what that gained; had the two crystals been their only source, with pure elements left over or the alloy's proportions shifted, the same cells would give 0.65 J/m², or less if those elements reacted in turn"]}, "run_times": ["structure search with the learned potential PET-MAD, 3 runs (93 to 137 atoms): 561 to 1,016 s each on 16 vCPUs (AMD EPYC).", "r²SCAN relaxation in our DFT code, 3 runs (93 to 137 atoms): 71 to 133 s each on 16 vCPUs (AMD EPYC).", "r²SCAN single point in our DFT code (94 atoms): 477 s on 16 vCPUs (Intel Xeon).", "r²SCAN single point in our DFT code (93 atoms): 103 s on 16 vCPUs (AMD EPYC).", "r²SCAN single point in our DFT code (137 atoms): 143 s on 60 vCPUs (AMD EPYC)."]}